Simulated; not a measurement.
{"formula": "BaPdSc2Se4", "space_group": "Cmcm", "property": "band gap", "method": {"name": "HSE06, without phonons or spin–orbit coupling, but for the values that name the coupling", "program": "dft", "known_error": "In our tests on nine compounds of Pd, Pt or Ir without moments, none an oxide, fluoride or chloride, HSE06 missed the measured gap by 0.3 eV on average, either way."}, "notes": ["HSE06's band edges were sought on its k-mesh, at points where the ground state's bands lie at or near their edges, and where its own levels pointed to a narrower gap. So a place that symmetry doesn't fix is usually taken from those bands, and is only rough.", "Coordinates of k are in the reciprocal axes of the conventional cell."], "values": {"band_gap_eV": 1.06, "gap_type": "indirect", "valence_top_at": "Γ", "conduction_bottom_at": "near k = (0, 0.58, 0)", "least_direct_gap_eV": 1.14, "least_direct_gap_at": "near k = (0, 0.58, 0)", "band_gap_with_spin_orbit_eV": 1.04}, "structure": {"cell": {"a": 4.052, "b": 13.58, "c": 13.927}, "sites": [["Ba", "4c", 0, 0.1227, 0.25], ["Pd", "4c", 0, 0.8421, 0.25], ["Sc", "8f", 0, 0.369, 0.0737], ["Se", "4a", 0, 0, 0], ["Se", "4c", 0, 0.4496, 0.25], ["Se", "8f", 0, 0.2639, 0.6009]], "relaxed_in": "r²SCAN", "starting_structure": "a calculated one from the Alexandria database"}, "ground_state": {"method": "r²SCAN", "program": "dft", "energy_above_hull_meV_per_atom": 101, "band_gap_eV": 0.56, "magnetic_order": "none"}, "notes_on_the_results": {"notes": ["At their nearest, the two edges' k-points lie 0.27 Å⁻¹ apart.", "The gap with spin–orbit coupling is HSE06's, less the 0.02 eV that the coupling takes from the gap in r²SCAN on this structure."]}, "run_times": {"this_property": ["HSE06 single point with band energies (16 atoms, 40 k-points, bands at 5 k-points): 42 s on 16 vCPUs (AMD EPYC).", "r²SCAN+SOC single point with band energies (16 atoms, 48 k-points, with a search for the band edges over many further k-points): 26 s on 16 vCPUs (AMD EPYC).", "Together these used 18 vCPU-minutes.", "Of these, the runs added for a study of the band edges with spin–orbit coupling (methods run: r²SCAN+SOC) used 6.9 vCPU-minutes.", "A calculation may also rest on runs that weren't added for it."]}}